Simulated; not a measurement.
{"formula": "LaZnGa2", "space_group": "Pnma", "property": "orbital make-up of the electronic states", "method": {"name": "r²SCAN, with Löwdin's projections of the states", "program": "our DFT code", "known_error": "In our tests on 61 crystals, our DFT code and VASP agreed within 0.05 eV on a centre and 1 point on a share nine times in ten, but another choice of orbitals often changes a share by 10 to 60% of itself, and typically moves a centre by 0.1 eV, or by 0.3 for an early metal's d and 0.7 for a metal's p."}, "notes": ["Our DFT code projects the states on free atoms' orbitals, made orthogonal by Löwdin's method, and our own script averages over energy, so counts and shares are approximate.", "A shell's centre is the mean energy of the middle 80% of its filled states, over all its element's atoms, and its marks are the means around their 10% and 90% points. Its count includes its share of the bonds, so a formally empty shell has one too.", "In our tests against measurement (in arXiv:1505.05245 and arXiv:2007.11150), r²SCAN put the d states of Zn and Cd 1.6 to 3.2 eV too high.", "Energies are from the Fermi level, and states are counted down to −12 eV, or −17 for La 5d, Zn 3d, Ga 4s and Ga 4p. A shell may have gaps between its marks, so its centre is a mean and needn't be a level. Weight in a distant band can pull a mark far out, and the centre too.", "Densities of states are of both spins, and are converged to about 5%, except beside narrow peaks and in dips. Those at the Fermi level are averaged over about 0.1 eV, so beside a steep edge they take in its tail.", "The rest of the states lies in shells that aren't named, such as most elements' outer s, or in no orbital, as between the atoms. Most metals' empty p shells aren't projected on, so their neighbours' counts and shares take in part of that weight.", "The d shell of La is wide enough to take in part of the neighbours' states, so its weight in the filled states and at the Fermi level can be too high.", "The f shell of La is empty in the free atom, so its count is mixed in from other states, and its weight in the filled states and at the Fermi level depends much on the projection."], "structure": {"cell": {"a": 14.346, "b": 4.278, "c": 11.102}, "sites": [["La", "4c", 0.048, 0.25, 0.2447], ["La", "4c", 0.2966, 0.25, 0.023], ["Zn", "4c", 0.0541, 0.25, 0.9488], ["Zn", "4c", 0.2955, 0.25, 0.3215], ["Ga", "4c", 0.0262, 0.25, 0.5423], ["Ga", "4c", 0.1172, 0.25, 0.7331], ["Ga", "4c", 0.2916, 0.25, 0.7378], ["Ga", "4c", 0.3711, 0.25, 0.5343]], "relaxed_in": "r²SCAN", "starting_structure": "a calculated one from the Alexandria database"}, "values": {"filled_shells": {"La 5d": {"electrons_per_atom": 2.2, "centre_eV": -2.01, "lower_mark_eV": -6.7, "upper_mark_eV": -0.3}, "La 4f": {"electrons_per_atom": 0.1, "centre_eV": -1.45, "lower_mark_eV": -4.8, "upper_mark_eV": -0.2}, "Zn 3d": {"electrons_per_atom": 9.9, "centre_eV": -7.36, "lower_mark_eV": -7.7, "upper_mark_eV": -7.1}, "Ga 4s": {"electrons_per_atom": 1.1, "centre_eV": -6.54, "lower_mark_eV": -8.9, "upper_mark_eV": -2.6}, "Ga 4p": {"electrons_per_atom": 2.5, "centre_eV": -2.49, "lower_mark_eV": -6.8, "upper_mark_eV": -0.6}}, "states_at_the_fermi_level_per_eV_per_atom": 0.37, "mean_states_per_eV_per_atom_in_ranges_from_the_fermi_level": {"−1.5 to 0 eV": 0.6, "−0.3 to 0 eV": 0.41, "0 to 0.3 eV": 0.39, "0 to 1.5 eV": 0.33}, "shares_at_the_fermi_level_percent": {"La 5d": 44, "Ga 4p": 39, "La 4f": 6, "Ga 4s": 3, "Zn 3d": 1, "the rest": 7}, "states_at_the_fermi_level_per_eV_per_atom_of_its_element": {"La 5d": 0.65, "La 4f": 0.082, "Zn 3d": 0.012, "Ga 4s": 0.024, "Ga 4p": 0.28}}, "ground_state": {"method": "r²SCAN", "program": "our DFT code", "energy_above_hull_meV_per_atom": 39, "magnetic_order": "none"}, "notes_on_the_results": {"notes": ["Within 1.5 eV of the Fermi level the density of states, per eV and atom and averaged over about 0.1 eV, is highest (0.76) at −0.85 eV. It stays above half of that from −2.33 to −0.03 eV, which reaches beyond those 1.5 eV. Within 1.5 eV of the Fermi level it is lowest (0.18) at +0.95 eV."]}, "run_times": {"this_property": ["Our DFT code, r²SCAN single point with density of states (32 atoms, 96 k-points, 450-point k-mesh for the density of states): 6.6 min on 16 vCPUs (Intel Xeon)."]}}